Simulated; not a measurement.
{"formula": "Rb3Y2ScS6", "space_group": "C2/m", "property": "refractive index and optical absorption", "method": {"name": "r²SCAN+rVV10 by independent particles, moved to HSE06's gap, without excitons, local fields, phonons or spin–orbit coupling", "program": "dft", "known_error": "In our tests on 54 crystals with direct gaps over 1.2 eV, it missed the refractive index measured below the gap by 3% on average, while Abbe numbers were about a quarter too high, and absorption near the edge was often only half the measured."}, "notes": ["The onsets share the error of HSE06's gap. In our tests on 150 semiconductors to which it gave 1 to 4 eV, HSE06 missed the measured gap by 0.3 eV on average, and was up to about 1 eV too narrow in ionic ones.", "Coordinates of k are in the reciprocal axes of the conventional cell.", "The remaining notes are on the crystal's structure and ground state.", "The gap in r²SCAN+rVV10 is typically 20 to 30% too narrow, by our tests."], "values": {"refractive_index_at_long_wavelengths": 2.18, "electronic_permittivity": 4.73, "refractive_index_at_589_nm": 2.28, "refractive_index_at_589_nm_by_polarisation": {"perpendicular to the ab plane": 2.2, "along b": 2.32, "along a": 2.32}, "birefringence_at_long_wavelengths": 0.089, "birefringence_at_589_nm": 0.115, "abbe_number": 14, "onset_of_direct_absorption_at_1_per_μm_eV": 3.83, "onset_above_band_gap_eV": 0.75, "onset_of_direct_absorption_at_10_per_μm_eV": 3.91, "direct_absorption_at_589_nm_per_μm": 0, "efficiency_of_an_ideal_solar_cell_0.5_μm_thick_by_direct_absorption_percent": 0.2}, "structure": {"cell": {"a": 6.886, "b": 11.926, "c": 7.933, "beta": 106.84}, "sites": [["Rb", "2a", 0, 0, 0], ["Rb", "4g", 0, 0.3309, 0], ["Y", "4h", 0, 0.1665, 0.5], ["Sc", "2d", 0, 0.5, 0.5], ["S", "4i", 0.2428, 0, 0.6914], ["S", "8j", 0.224, 0.3395, 0.6903]], "relaxed_in": "r²SCAN+rVV10", "starting_structure": "a calculated one from the Alexandria database"}, "ground_state": {"method": "r²SCAN+rVV10", "program": "dft", "energy_above_hull_meV_per_atom": 8, "magnetic_order": "none"}, "notes_on_the_results": {"notes": ["Every transition is moved up by 0.69 eV, which makes the least direct gap 3.54 eV, as in HSE06. The band gap in HSE06 is 3.09 eV, and without phonons nothing is absorbed between the two.", "The transition across r²SCAN+rVV10's least direct gap, at a point near k = (0.48, 0.35, −0.48), is forbidden or nearly so: its Kane energy 2|p|²/m is under 0.01 eV. The first transition at that point whose mean Kane energy is 1 eV or more lies 0.41 eV higher.", "The polarisations' onsets lie close together: their spread, from where one reaches 1 per μm to where all do, is 0.02 eV.", "Up to 11 eV, the mean ε₂, smoothed by 0.1 eV, has peaks of 7.1 at 4.2 eV, 4.8 at 5.5 eV and 5.9 at 7.0 eV.", "Sunlight (AM1.5G) offers 1.4 mA/cm² above the band gap of 3.09 eV, of which a film 500 nm thick on a mirror, with no reflection at its front, absorbs 0.1 by direct transitions. With only the radiative loss of a perfect absorber with that gap, a film's efficiency would be 0.2%. With so indirect a gap a real film also absorbs with a phonon's help, as silicon does, and could be far more efficient."]}, "run_times": {"this_property": ["HSE06 single point with band energies (12 atoms, 30 k-points, bands at 5 k-points): 10 s on 16 vCPUs (AMD EPYC).", "r²SCAN+rVV10 single point with independent-particle optics (12 atoms, 63 k-points, 120 bands, k·p interpolation between the k-points): 1.8 min on 4 vCPUs (Intel Xeon).", "r²SCAN+rVV10 single point with independent-particle optics (12 atoms, 63 k-points, 1 k-point for the optics, 40 empty bands): 46 s on 4 vCPUs (Intel Xeon).", "Together these used 13 vCPU-minutes."]}}